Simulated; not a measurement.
{"material": "ZrOs on 3C-SiC(001)", "family": "contacts to silicon carbide", "design": {"semiconductor": "3C-SiC", "face": "(001)", "contact": "ZrOs"}, "name": "ZrOs on 3C-SiC(001)", "semiconductor": "3C-SiC", "semiconductor_face": "(001)", "contact": "ZrOs", "contact_structure": "relaxed from COD 1523503", "contact_space_group": "Pm-3m", "spin": "none, so any magnetic order is left out", "terminating_element": null, "segregated_element": null, "method": "Periodic cells of alternating semiconductor and contact, each with two interfaces and its own orientation of the contact, which takes the strain. The learned potential PET-MAD chose each cell's endings and arrangement. Our DFT code then relaxed all but the semiconductor's middle in r²SCAN (PAW, 480 eV). A barrier joins r²SCAN's Fermi level to the bulk's HSE06 band edges through the electrostatic potential in that middle, with spin–orbit coupling in the valence edge. It and the interface energy are means of the cell's two interfaces. The interface energy is against the bulk semiconductor and the strained contact, whose strain energy is the learned potential's, at the chemical potentials given, which are in the middle of any range that is left free, and against the pure element for any added atoms. That with no reservoir has each cell at the potentials that favour it least, of those that the two crystals allow. A relaxation has settled once its forces are under 0.12 eV/Å and the next step promises under 0.03 eV, or once they are under 0.35 eV/Å and two steps have gained under 0.03 eV.", "check_against_measurements": {"summary": "This method failed its comparison with measurements on such contacts. Against 8 published barriers of cleanly laid or reacted contacts on bare 6H-SiC, it was 0.39 eV off (root mean square), and 0.18 eV too high on average. Seven more, on oxygen-covered 3C-SiC, were 0.71 eV too low. Over all 15, the difference between two contacts was 0.51 eV off, which is worse than the 0.41 eV of predicting none, and had the right sign in only 12 of 23 pairs that differ by 0.2 eV or more. Most compounds, and interface energies, are unchecked. The calculated gaps are 0.11 to 0.14 eV under the measured ones in Hara's thesis (Kyoto University). So these values are this method's, and aren't known to be a real contact's.", "properties": {}}, "notes": ["with one cell, the barrier is that of the arrangement found, and another search could give a different one", "every interface is clean and at 0 K; the search lets the outer 3 to 4 Å of each crystal mix, which for a reactive metal can take up most or all of the contact, as that may be only 11 Å thick", "the search is short and can miss the lowest arrangement, and the barriers have no image lowering or band bending", "the k-mesh is shifted to leave out the zone's centre, so states at a band's very edge aren't sampled; a negative barrier means that the Fermi level lies in the band, and its size is rough", "VASP supplied the band edges' small steps from the k-mesh to the true extrema, and the spin–orbit shift"], "electron_barrier_eV": 0.31, "hole_barrier_eV": 1.91, "hse06_band_gap_eV": 2.22, "interface_energy_J_per_m2": 1.65, "interface_energy_with_no_reservoir_J_per_m2": 2.09, "values_are": "means over the cells", "cells_without_a_result": 0, "barrier_standard_error_eV": 0.27, "barrier_standard_error_is": "from the 0.27 eV by which such a contact's cells usually scatter", "chemical_potentials_against_the_elements_eV": {"Si": -0.36, "C": -0.36, "Zr": -0.63, "Os": -0.63}, "cells": [{"contact_face": "(110)", "contact_strains_percent": [-0.2, -5.9], "area_angstrom2": 56.9, "formula": "C54Os23Si61Zr24", "electron_barrier_eV": 0.31, "hole_barrier_eV": 1.91, "interface_energy_J_per_m2": 1.65, "rough_electron_barriers_at_the_semiconductors_upper_and_lower_faces_from_the_field_in_its_middle_eV": [0.18, 0.45], "k_mesh": [4, 4, 1], "largest_force_eV_per_angstrom": 0.082, "relaxation_settled": true, "thickest_mixed_layer_angstrom": 0.1, "contact_atoms": 47, "contact_atoms_over_3.6_angstrom_from_the_semiconductors": 28, "structure_from_the_learned_potential": {"lattice_angstrom": [[6.157, 0.0, 0.0], [0.0, 9.236, 0.0], [1.526, 0.821, 35.85]], "species": ["Zr", "Zr", "Zr", "Zr", "Os", "Os", "Os", "Os", "Os", "Os", "Zr", "Zr", "Os", "Si", "Zr", "Zr", "Si", "Si", "Si", "Si", "Si", "Si", "C", "C", "C", "C", "C", "C", "Si", "Si", "Si", "Si", "Si", "Si", "C", "C", "C", "C", "C", "C", "Si", "Si", "Si", "Si", "Si", "Si", "C", "C", "C", "C", "C", "C", "Si", "Si", "Si", "Si", "Si", "Si", "C", "C", "C", "C", "C", "C", "Si", "Si", "Si", "Si", "Si", "Si", "C", "C", "C", "C", "C", "C", "Si", "Si", "Si", "Si", "Si", "Si", "C", "C", "C", "C", "C", "C", "Si", "Si", "Si", "Si", "Si", "Si", "C", "C", "C", "C", "C", "C", "Si", "Si", "Si", "Si", "Si", "Si", "C", "C", "C", "C", "C", "C", "Si", "Si", "Si", "Si", "Si", "Si", "C", "C", "C", "C", "C", "C", "Si", "Si", "Si", "Si", "Si", "Si", "Zr", "Zr", "Zr", "Zr", "Os", "Os", "Os", "Os", "Os", "Os", "Os", "Os", "Zr", "Zr", "Zr", "Zr", "Zr", "Zr", "Zr", "Zr", "Os", "Os", "Os", "Os", "Zr", "Zr", "Zr", "Zr", "Os", "Os", "Os", "Os"], "cartesian_positions_angstrom": [[3.094, 4.625, -15.078], [0.025, 4.626, -15.015], [0.005, 0.006, -14.941], [3.105, 0.005, -14.927], [4.639, 6.924, -14.992], [4.64, 2.322, -14.993], [1.538, 6.949, -14.957], [1.539, 2.297, -14.954], [1.589, 4.625, -12.803], [4.602, 4.624, -12.795], [3.132, 2.303, -12.649], [3.128, 6.942, -12.649], [1.366, 0.008, -12.57], [4.898, 0.005, -12.456], [0.022, 6.761, -12.426], [0.024, 2.489, -12.426], [1.858, 4.621, -10.426], [4.287, 4.62, -10.41], [1.818, 1.454, -10.335], [1.816, 7.794, -10.334], [4.335, 1.525, -10.278], [4.336, 7.722, -10.279], [1.526, 3.073, -9.312], [1.527, 6.172, -9.314], [4.618, 3.098, -9.266], [4.618, 6.146, -9.269], [4.598, 9.242, -9.213], [1.581, 9.242, -9.184], [0.003, 6.154, -8.217], [0.002, 3.089, -8.215], [3.066, 3.084, -8.175], [3.067, 6.162, -8.176], [0.007, 0.004, -8.17], [3.086, 0.005, -8.082], [0.006, 4.622, -7.108], [0.0, 7.691, -7.098], [0.001, 1.552, -7.097], [3.066, 4.623, -7.091], [3.08, 1.562, -7.054], [3.079, 7.683, -7.055], [4.62, 4.62, -6.005], [1.532, 4.62, -5.994], [4.627, 1.552, -5.985], [4.626, 7.688, -5.986], [1.531, 7.691, -5.986], [1.532, 1.549, -5.985], [1.536, 3.084, -4.898], [1.536, 6.156, -4.898], [1.536, 0.002, -4.901], [4.621, 3.088, -4.901], [4.621, 6.152, -4.9], [4.621, 0.002, -4.903], [3.079, 0.0, -3.81], [3.079, 3.079, -3.81], [3.079, 6.157, -3.81], [6.157, 0.0, -3.81], [6.157, 3.079, -3.81], [6.157, 6.157, -3.81], [3.079, 1.539, -2.721], [3.079, 4.618, -2.721], [3.079, 7.696, -2.721], [6.157, 1.539, -2.721], [6.157, 4.618, -2.721], [6.157, 7.696, -2.721], [4.618, 7.696, -1.633], [4.618, 1.539, -1.633], [4.618, 4.618, -1.633], [1.539, 7.696, -1.633], [1.539, 1.539, -1.633], [1.539, 4.618, -1.633], [4.618, 0.0, -0.544], [4.618, 3.079, -0.544], [4.618, 6.157, -0.544], [1.539, 0.0, -0.544], [1.539, 3.079, -0.544], [1.539, 6.157, -0.544], [0.0, 6.157, 0.544], [0.0, 0.0, 0.544], [0.0, 3.079, 0.544], [3.079, 6.157, 0.544], [3.079, 0.0, 0.544], [3.079, 3.079, 0.544], [0.0, 7.696, 1.633], [0.0, 1.539, 1.633], [0.0, 4.618, 1.633], [3.079, 7.696, 1.633], [3.079, 1.539, 1.633], [3.079, 4.618, 1.633], [1.539, 4.618, 2.721], [1.539, 7.696, 2.721], [1.539, 1.539, 2.721], [4.618, 4.618, 2.721], [4.618, 7.696, 2.721], [4.618, 1.539, 2.721], [1.539, 6.157, 3.81], [1.539, 0.0, 3.81], [1.539, 3.079, 3.81], [4.618, 6.157, 3.81], [4.618, 0.0, 3.81], [4.618, 3.079, 3.81], [3.079, 3.08, 4.9], [3.079, 6.147, 4.893], [3.079, 0.004, 4.889], [6.157, 3.08, 4.899], [6.158, 6.147, 4.893], [6.157, 0.004, 4.889], [3.079, 7.691, 5.966], [6.158, 7.691, 5.966], [6.158, 1.543, 5.997], [3.078, 1.543, 5.997], [3.079, 4.614, 6.018], [-0.001, 4.614, 6.017], [4.619, 7.693, 7.036], [1.54, 7.692, 7.036], [1.54, 1.541, 7.083], [4.619, 1.541, 7.082], [4.618, 4.611, 7.114], [1.539, 4.611, 7.112], [1.54, -0.01, 8.134], [4.619, -0.009, 8.134], [1.54, 6.165, 8.182], [4.618, 6.166, 8.182], [4.618, 3.062, 8.21], [1.539, 3.064, 8.21], [3.08, 8.976, 9.191], [0.001, 8.976, 9.191], [3.079, 6.524, 9.209], [0.002, 6.524, 9.209], [3.078, 3.009, 9.322], [6.157, 3.009, 9.322], [4.618, 5.339, 11.3], [1.539, 5.339, 11.302], [1.54, 0.925, 11.295], [4.618, 0.925, 11.294], [6.156, 7.754, 11.333], [3.078, 7.754, 11.333], [3.078, 3.141, 11.616], [6.157, 3.14, 11.616], [3.08, 0.812, 13.716], [0.001, 0.812, 13.717], [3.079, 5.46, 13.718], [0.001, 5.46, 13.719], [1.541, 7.756, 13.705], [4.62, 7.756, 13.702], [4.62, 3.134, 13.849], [1.542, 3.134, 13.852], [1.543, 5.467, 16.124], [1.543, 0.805, 16.128], [4.621, 5.467, 16.117], [4.62, 0.804, 16.122], [3.079, 7.757, 16.117], [3.079, 3.13, 16.168], [0.002, 7.758, 16.114], [0.002, 3.129, 16.166], [1.544, 3.123, 18.503], [1.544, 7.768, 18.499], [4.619, 3.116, 18.492], [4.618, 7.774, 18.487], [3.079, 5.448, 18.465], [3.078, 0.824, 18.521], [0.005, 5.448, 18.458], [-0.001, 0.823, 18.507]]}, "structure_relaxed_in_r2scan": {"lattice_angstrom": [[6.157, 0.0, 0.0], [0.0, 9.236, 0.0], [1.525, 0.802, 35.905]], "species": ["Zr", "Zr", "Zr", "Zr", "Os", "Os", "Os", "Os", "Os", "Os", "Zr", "Zr", "Os", "Si", "Zr", "Zr", "Si", "Si", "Si", "Si", "Si", "Si", "C", "C", "C", "C", "C", "C", "Si", "Si", "Si", "Si", "Si", "Si", "C", "C", "C", "C", "C", "C", "Si", "Si", "Si", "Si", "Si", "Si", "C", "C", "C", "C", "C", "C", "Si", "Si", "Si", "Si", "Si", "Si", "C", "C", "C", "C", "C", "C", "Si", "Si", "Si", "Si", "Si", "Si", "C", "C", "C", "C", "C", "C", "Si", "Si", "Si", "Si", "Si", "Si", "C", "C", "C", "C", "C", "C", "Si", "Si", "Si", "Si", "Si", "Si", "C", "C", "C", "C", "C", "C", "Si", "Si", "Si", "Si", "Si", "Si", "C", "C", "C", "C", "C", "C", "Si", "Si", "Si", "Si", "Si", "Si", "C", "C", "C", "C", "C", "C", "Si", "Si", "Si", "Si", "Si", "Si", "Zr", "Zr", "Zr", "Zr", "Os", "Os", "Os", "Os", "Os", "Os", "Os", "Os", "Zr", "Zr", "Zr", "Zr", "Zr", "Zr", "Zr", "Zr", "Os", "Os", "Os", "Os", "Zr", "Zr", "Zr", "Zr", "Os", "Os", "Os", "Os"], "cartesian_positions_angstrom": [[3.088, 4.626, -15.097], [0.017, 4.625, -15.045], [0.033, 0.005, -15.001], [3.104, 0.005, -14.935], [4.64, 6.944, -14.986], [4.64, 2.305, -14.977], [1.543, 6.942, -14.974], [1.543, 2.307, -14.966], [1.586, 4.627, -12.813], [4.585, 4.626, -12.82], [3.121, 2.353, -12.627], [3.121, 6.9, -12.63], [1.352, 0.007, -12.585], [4.871, 0.007, -12.576], [0.024, 6.755, -12.499], [0.025, 2.498, -12.495], [1.872, 4.619, -10.408], [4.284, 4.619, -10.398], [1.778, 1.454, -10.337], [1.775, 7.781, -10.337], [4.348, 1.531, -10.295], [4.351, 7.704, -10.296], [1.525, 3.062, -9.305], [1.526, 6.174, -9.302], [4.619, 3.084, -9.265], [4.618, 6.152, -9.264], [4.601, 9.236, -9.243], [1.582, 9.236, -9.184], [0.001, 6.158, -8.212], [0.002, 3.078, -8.212], [3.066, 3.075, -8.174], [3.067, 6.161, -8.172], [0.006, -0.001, -8.172], [3.089, -0.0, -8.09], [0.004, 4.618, -7.107], [-0.0, 7.691, -7.091], [-0.0, 1.544, -7.092], [3.068, 4.618, -7.091], [3.083, 1.552, -7.054], [3.083, 7.684, -7.052], [4.624, 4.617, -6.006], [1.529, 4.617, -5.998], [4.628, 1.547, -5.984], [4.628, 7.689, -5.984], [1.532, 7.693, -5.986], [1.532, 1.543, -5.987], [1.536, 3.081, -4.899], [1.536, 6.154, -4.9], [1.536, 0.001, -4.898], [4.621, 3.084, -4.9], [4.621, 6.151, -4.9], [4.621, 0.0, -4.899], [3.079, 0.0, -3.81], [3.079, 3.079, -3.81], [3.079, 6.157, -3.81], [6.157, 0.0, -3.81], [6.157, 3.079, -3.81], [6.157, 6.157, -3.81], [3.079, 1.539, -2.721], [3.079, 4.618, -2.721], [3.079, 7.696, -2.721], [6.157, 1.539, -2.721], [6.157, 4.618, -2.721], [6.157, 7.696, -2.721], [4.618, 7.696, -1.633], [4.618, 1.539, -1.633], [4.618, 4.618, -1.633], [1.539, 7.696, -1.633], [1.539, 1.539, -1.633], [1.539, 4.618, -1.633], [4.618, 0.0, -0.544], [4.618, 3.079, -0.544], [4.618, 6.157, -0.544], [1.539, 0.0, -0.544], [1.539, 3.079, -0.544], [1.539, 6.157, -0.544], [0.0, 6.157, 0.544], [0.0, 0.0, 0.544], [0.0, 3.079, 0.544], [3.079, 6.157, 0.544], [3.079, 0.0, 0.544], [3.079, 3.079, 0.544], [0.0, 7.696, 1.633], [0.0, 1.539, 1.633], [0.0, 4.618, 1.633], [3.079, 7.696, 1.633], [3.079, 1.539, 1.633], [3.079, 4.618, 1.633], [1.539, 4.618, 2.721], [1.539, 7.696, 2.721], [1.539, 1.539, 2.721], [4.618, 4.618, 2.721], [4.618, 7.696, 2.721], [4.618, 1.539, 2.721], [1.539, 6.157, 3.81], [1.539, 0.0, 3.81], [1.539, 3.079, 3.81], [4.618, 6.157, 3.81], [4.618, 0.0, 3.81], [4.618, 3.079, 3.81], [3.079, 3.082, 4.905], [3.079, 6.151, 4.896], [3.079, 0.008, 4.895], [6.157, 3.082, 4.905], [6.157, 6.151, 4.896], [6.157, 0.008, 4.895], [3.079, 7.696, 5.966], [6.157, 7.696, 5.966], [6.157, 1.546, 6.0], [3.078, 1.546, 6.0], [3.079, 4.618, 6.009], [-0.0, 4.618, 6.009], [4.618, 7.701, 7.039], [1.54, 7.701, 7.038], [1.54, 1.547, 7.092], [4.618, 1.547, 7.091], [4.618, 4.618, 7.107], [1.539, 4.618, 7.106], [1.539, -0.001, 8.134], [4.618, -0.0, 8.135], [1.54, 6.17, 8.161], [4.618, 6.17, 8.162], [4.618, 3.076, 8.21], [1.54, 3.077, 8.21], [3.079, 8.927, 9.19], [0.0, 8.928, 9.19], [3.079, 6.535, 9.196], [0.0, 6.534, 9.197], [3.079, 3.066, 9.323], [6.158, 3.063, 9.323], [4.619, 5.344, 11.354], [1.54, 5.343, 11.352], [1.54, 0.882, 11.356], [4.618, 0.882, 11.359], [6.158, 7.734, 11.38], [3.079, 7.728, 11.38], [3.08, 3.116, 11.605], [6.158, 3.115, 11.606], [3.08, 0.804, 13.754], [0.001, 0.805, 13.755], [3.08, 5.429, 13.748], [0.002, 5.428, 13.747], [1.541, 7.734, 13.726], [4.618, 7.733, 13.728], [4.618, 3.116, 13.872], [1.541, 3.115, 13.87], [1.54, 5.448, 16.139], [1.54, 0.786, 16.152], [4.62, 5.448, 16.144], [4.62, 0.786, 16.153], [3.079, 7.738, 16.139], [3.079, 3.113, 16.201], [0.001, 7.736, 16.138], [0.001, 3.115, 16.199], [1.542, 3.104, 18.541], [1.543, 7.748, 18.527], [4.615, 3.097, 18.545], [4.615, 7.755, 18.531], [3.077, 5.427, 18.49], [3.084, 0.808, 18.55], [0.002, 5.428, 18.5], [-0.001, 0.806, 18.541]]}}], "notes_on_the_results": {"notes": ["the search could add or remove atoms at the chemical potentials given, as if from a reservoir, and the interface energy includes what that gained; had the two crystals been their only source, with pure elements left over, the same cells would give 2.09 J/m², or less if those elements reacted in turn"]}, "run_times": ["structure search with the learned potential PET-MAD, 5 runs (112 to 162 atoms): 600 to 709 s each on 16 vCPUs (AMD EPYC, Intel Xeon).", "r²SCAN relaxation in our DFT code (162 atoms): 103 s on 16 vCPUs (AMD EPYC).", "r²SCAN single point in our DFT code (162 atoms): 650 s on 16 vCPUs (Intel Xeon)."]}